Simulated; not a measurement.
{"series": "Dopants on 3.7% of the Ge sites of SiGe (8.7×10²⁰ cm⁻³)", "what_changes": "the dopant", "about": "These values are gathered from the members' own records, and the series may have further members that aren't given here. A pair of members is compared in the methods that have both. The methods disagree on it if two put it in opposite orders, each by more than any stated margin, and it's otherwise too close to tell if one is within that margin. Signs are counted likewise. A percentage is null where the mean size is within the margin. Agreement between methods doesn't show that they're right.", "quantities": [{"quantity": "free electrons for each dopant, with holes negative", "methods_and_checks": ["Plane-wave PAW calculations in VASP 6.6.1 (our patched build) of ordered supercells with the undoped lattice, on r²SCAN's structures (with rVV10 in a layered host), with no spin–orbit coupling. Our own script unfolds their bands onto the host's."], "members": [{"member": "B", "HSE06": -1.0, "r²SCAN": -1.0, "TASK": -1.0, "LAK": -1.0}, {"member": "C", "note": "In HSE06, r²SCAN, TASK and LAK other states lie between the host's edges, so the cell's own gap is narrower.", "HSE06": 0.0, "r²SCAN": 0.0, "TASK": 0.0, "LAK": 0.0}, {"member": "N", "note": "It lowers its site's symmetry to the point group 3m. Another site or form lies close, and the other methods might prefer it. In HSE06, r²SCAN, TASK and LAK it has a moment. In TASK and LAK a band edge isn't well defined. In HSE06 and r²SCAN other states lie between the host's edges, so the cell's own gap is narrower.", "HSE06": 0.0, "r²SCAN": 0.0, "TASK": 0.0, "LAK": 0.0}, {"member": "Al", "HSE06": -1.0, "r²SCAN": -1.0, "TASK": -1.0, "LAK": -1.0}, {"member": "P", "note": "In HSE06, r²SCAN, TASK and LAK its effect on the Fermi level is uncertain.", "HSE06": 1.0, "r²SCAN": 1.0, "TASK": 1.0, "LAK": 1.0}, {"member": "Ga", "HSE06": -1.0, "r²SCAN": -1.0, "TASK": -1.0, "LAK": -1.0}, {"member": "In", "note": "In HSE06, r²SCAN, TASK and LAK its effect on the Fermi level is uncertain.", "HSE06": -1.0, "r²SCAN": -1.0, "TASK": -1.0, "LAK": -1.0}, {"member": "Sn", "HSE06": 0.0, "r²SCAN": 0.0, "TASK": 0.0, "LAK": 0.0}, {"member": "Sb", "HSE06": 1.0, "r²SCAN": 1.0, "TASK": 1.0, "LAK": 1.0}, {"member": "Bi", "HSE06": 1.0, "r²SCAN": 1.0, "TASK": 1.0, "LAK": 1.0}], "agreement": {"margin": 0.15, "all methods": {"on_each_member's_sign": {"agree": 7, "disagree": 0, "too_close_to_tell": 3}, "on_each_pair's_order": {"agree": 33, "disagree": 0, "too_close_to_tell": 12}}, "r²SCAN against HSE06": {"on_each_member's_sign": {"agree": 7, "disagree": 0, "too_close_to_tell": 3}, "on_each_pair's_order": {"agree": 33, "disagree": 0, "too_close_to_tell": 12}, "mean_difference": 0.0, "mean_absolute_difference_as_percent_of_the_mean_size": 0.0, "mean_absolute_difference_in_changes_between_members_as_percent_of_their_mean_size": 0.0}, "TASK against HSE06": {"on_each_member's_sign": {"agree": 7, "disagree": 0, "too_close_to_tell": 3}, "on_each_pair's_order": {"agree": 33, "disagree": 0, "too_close_to_tell": 12}, "mean_difference": 0.0, "mean_absolute_difference_as_percent_of_the_mean_size": 0.0, "mean_absolute_difference_in_changes_between_members_as_percent_of_their_mean_size": 0.0}, "LAK against HSE06": {"on_each_member's_sign": {"agree": 7, "disagree": 0, "too_close_to_tell": 3}, "on_each_pair's_order": {"agree": 33, "disagree": 0, "too_close_to_tell": 12}, "mean_difference": 0.0, "mean_absolute_difference_as_percent_of_the_mean_size": 0.0, "mean_absolute_difference_in_changes_between_members_as_percent_of_their_mean_size": 0.0}}}, {"quantity": "the change in the gap between the host's band edges, at the undoped lattice, in eV", "methods_and_checks": ["Plane-wave PAW calculations in VASP 6.6.1 (our patched build) of ordered supercells with the undoped lattice, on r²SCAN's structures (with rVV10 in a layered host), with no spin–orbit coupling. Our own script unfolds their bands onto the host's. None of these functionals has the carriers' dynamical screening, which narrows a real doped crystal's gap, and only the hybrid has part of their exchange. The gap's narrowing by carriers missed our check: for Si in β-Ga₂O₃ and Zn in GaAs, HSE06 gave only about 12% of that inferred from measurements, and the meta-GGAs about 5%. For 11 isovalent dopants in tetrahedral hosts and In₂O₃, HSE06's change of gap, with the lattice free, always had the measured sign, and a median error of 0.02 eV, or 18% (15 to 34% in the meta-GGAs). It missed our check on the differences between one host's dopants. The array's shape matters. For 147 dopants in two shapes of cell, scaled to one concentration, r²SCAN's change of gap differed by a median of 0.012 eV (28% of it), and for one in ten by over 0.04 eV, or more than its own size. The edges are the host's own, at Γ and at 0.83 of the way from Γ to X, and each is the mean of any states that the dopant splits, at one k-point of the cell. Its own states, a split-off one or another valley may lie further into the gap."], "members": [{"member": "B", "HSE06": -0.059, "r²SCAN": -0.025, "TASK": -0.037, "LAK": -0.026}, {"member": "C", "note": "In HSE06, r²SCAN, TASK and LAK other states lie between the host's edges, so the cell's own gap is narrower.", "HSE06": -0.04, "r²SCAN": -0.049, "TASK": -0.073, "LAK": -0.064}, {"member": "N", "note": "It lowers its site's symmetry to the point group 3m. Another site or form lies close, and the other methods might prefer it. In HSE06, r²SCAN, TASK and LAK it has a moment. In TASK and LAK a band edge isn't well defined. In HSE06 and r²SCAN other states lie between the host's edges, so the cell's own gap is narrower.", "HSE06": -0.017, "r²SCAN": -0.016}, {"member": "Al", "HSE06": -0.094, "r²SCAN": -0.06, "TASK": -0.073, "LAK": -0.065}, {"member": "P", "note": "In HSE06, r²SCAN, TASK and LAK its effect on the Fermi level is uncertain.", "HSE06": -0.035, "r²SCAN": -0.017, "TASK": -0.037, "LAK": -0.018}, {"member": "Ga", "HSE06": -0.098, "r²SCAN": -0.064, "TASK": -0.074, "LAK": -0.069}, {"member": "In", "note": "In HSE06, r²SCAN, TASK and LAK its effect on the Fermi level is uncertain.", "HSE06": -0.201, "r²SCAN": -0.162, "TASK": -0.18, "LAK": -0.176}, {"member": "Sn", "HSE06": -0.033, "r²SCAN": -0.033, "TASK": -0.038, "LAK": -0.035}, {"member": "Sb", "HSE06": -0.039, "r²SCAN": -0.015, "TASK": -0.036, "LAK": -0.015}, {"member": "Bi", "HSE06": -0.084, "r²SCAN": -0.053, "TASK": -0.093, "LAK": -0.066}], "agreement": {"margin": 0.01, "all methods": {"on_each_member's_sign": {"agree": 10, "disagree": 0}, "on_each_pair's_order": {"agree": 26, "disagree": 2, "too_close_to_tell": 17}}, "r²SCAN against HSE06": {"on_each_member's_sign": {"agree": 10, "disagree": 0}, "on_each_pair's_order": {"agree": 29, "disagree": 1, "too_close_to_tell": 15}, "mean_difference": 0.0206, "mean_absolute_difference_as_percent_of_the_mean_size": 32.0, "mean_absolute_difference_in_changes_between_members_as_percent_of_their_mean_size": 34.8}, "TASK against HSE06": {"on_each_member's_sign": {"agree": 9, "disagree": 0}, "on_each_pair's_order": {"agree": 21, "disagree": 2, "too_close_to_tell": 13}, "mean_difference": 0.00467, "mean_absolute_difference_as_percent_of_the_mean_size": 20.5, "mean_absolute_difference_in_changes_between_members_as_percent_of_their_mean_size": 39.0}, "LAK against HSE06": {"on_each_member's_sign": {"agree": 9, "disagree": 0}, "on_each_pair's_order": {"agree": 21, "disagree": 1, "too_close_to_tell": 14}, "mean_difference": 0.0166, "mean_absolute_difference_as_percent_of_the_mean_size": 29.4, "mean_absolute_difference_in_changes_between_members_as_percent_of_their_mean_size": 34.7}}}, {"quantity": "the change in the gap once the lattice is free, in eV", "methods_and_checks": ["Plane-wave PAW calculations in VASP 6.6.1 (our patched build) of ordered supercells with the undoped lattice, on r²SCAN's structures (with rVV10 in a layered host), with no spin–orbit coupling. Our own script unfolds their bands onto the host's. None of these functionals has the carriers' dynamical screening, which narrows a real doped crystal's gap, and only the hybrid has part of their exchange. The gap's narrowing by carriers missed our check: for Si in β-Ga₂O₃ and Zn in GaAs, HSE06 gave only about 12% of that inferred from measurements, and the meta-GGAs about 5%. For 11 isovalent dopants in tetrahedral hosts and In₂O₃, HSE06's change of gap, with the lattice free, always had the measured sign, and a median error of 0.02 eV, or 18% (15 to 34% in the meta-GGAs). It missed our check on the differences between one host's dopants. The array's shape matters. For 147 dopants in two shapes of cell, scaled to one concentration, r²SCAN's change of gap differed by a median of 0.012 eV (28% of it), and for one in ten by over 0.04 eV, or more than its own size. The edges are the host's own, at Γ and at 0.83 of the way from Γ to X, and each is the mean of any states that the dopant splits, at one k-point of the cell. Its own states, a split-off one or another valley may lie further into the gap. To that is added the undoped host's change of gap, in r²SCAN, under the strain that would free the doped cell."], "members": [{"member": "B", "HSE06": -0.087, "r²SCAN": -0.053, "TASK": -0.065, "LAK": -0.054}, {"member": "C", "note": "In HSE06, r²SCAN, TASK and LAK other states lie between the host's edges, so the cell's own gap is narrower.", "HSE06": -0.075, "r²SCAN": -0.084, "TASK": -0.108, "LAK": -0.099}, {"member": "N", "note": "It lowers its site's symmetry to the point group 3m. Another site or form lies close, and the other methods might prefer it. In HSE06, r²SCAN, TASK and LAK it has a moment. In TASK and LAK a band edge isn't well defined. In HSE06 and r²SCAN other states lie between the host's edges, so the cell's own gap is narrower.", "HSE06": -0.041, "r²SCAN": -0.041}, {"member": "Al", "HSE06": -0.089, "r²SCAN": -0.056, "TASK": -0.068, "LAK": -0.06}, {"member": "P", "note": "In HSE06, r²SCAN, TASK and LAK its effect on the Fermi level is uncertain.", "HSE06": -0.044, "r²SCAN": -0.026, "TASK": -0.046, "LAK": -0.027}, {"member": "Ga", "HSE06": -0.098, "r²SCAN": -0.064, "TASK": -0.074, "LAK": -0.068}, {"member": "In", "note": "In HSE06, r²SCAN, TASK and LAK its effect on the Fermi level is uncertain.", "HSE06": -0.187, "r²SCAN": -0.148, "TASK": -0.166, "LAK": -0.161}, {"member": "Sn", "HSE06": -0.019, "r²SCAN": -0.019, "TASK": -0.024, "LAK": -0.021}, {"member": "Sb", "HSE06": -0.028, "r²SCAN": -0.003, "TASK": -0.024, "LAK": -0.004}, {"member": "Bi", "HSE06": -0.066, "r²SCAN": -0.035, "TASK": -0.075, "LAK": -0.048}], "agreement": {"margin": 0.01, "all methods": {"on_each_member's_sign": {"agree": 9, "disagree": 0, "too_close_to_tell": 1}, "on_each_pair's_order": {"agree": 30, "disagree": 3, "too_close_to_tell": 12}}, "r²SCAN against HSE06": {"on_each_member's_sign": {"agree": 9, "disagree": 0, "too_close_to_tell": 1}, "on_each_pair's_order": {"agree": 34, "disagree": 3, "too_close_to_tell": 8}, "mean_difference": 0.0205, "mean_absolute_difference_as_percent_of_the_mean_size": 30.4, "mean_absolute_difference_in_changes_between_members_as_percent_of_their_mean_size": 37.4}, "TASK against HSE06": {"on_each_member's_sign": {"agree": 9, "disagree": 0}, "on_each_pair's_order": {"agree": 25, "disagree": 3, "too_close_to_tell": 8}, "mean_difference": 0.00478, "mean_absolute_difference_as_percent_of_the_mean_size": 20.3, "mean_absolute_difference_in_changes_between_members_as_percent_of_their_mean_size": 39.9}, "LAK against HSE06": {"on_each_member's_sign": {"agree": 8, "disagree": 0, "too_close_to_tell": 1}, "on_each_pair's_order": {"agree": 27, "disagree": 3, "too_close_to_tell": 6}, "mean_difference": 0.0168, "mean_absolute_difference_as_percent_of_the_mean_size": 29.3, "mean_absolute_difference_in_changes_between_members_as_percent_of_their_mean_size": 35.9}}}, {"quantity": "the Fermi level's depth into the valence band, in eV", "methods_and_checks": ["Plane-wave PAW calculations in VASP 6.6.1 (our patched build) of ordered supercells with the undoped lattice, on r²SCAN's structures (with rVV10 in a layered host), with no spin–orbit coupling. Our own script unfolds their bands onto the host's. The rise of the absorption edge, or of the Fermi level over the valence edge, missed our check: for 10 donors in oxides and GaN, HSE06's was always above the measured one, by a median of 0.24 eV, or 82%, and the meta-GGAs' by 0.23 to 0.29 eV. It had the right order in 39 of the 41 pairs of one lab's samples that differ by over 0.05 eV. Between two shapes of cell, for 120 donors and acceptors in r²SCAN, the dopant's effect on the Fermi level differed by a median of 0.006 eV (2% of its depth), and for one in ten by over 0.04 eV (9%). Its effect on the mass differed by under 4% of the mass for nine in ten."], "members": [{"member": "B", "HSE06": 0.328, "r²SCAN": 0.322, "TASK": 0.358, "LAK": 0.314}, {"member": "Al", "HSE06": 0.324, "r²SCAN": 0.317, "TASK": 0.353, "LAK": 0.31}, {"member": "Ga", "HSE06": 0.333, "r²SCAN": 0.327, "TASK": 0.363, "LAK": 0.318}, {"member": "In", "note": "In HSE06, r²SCAN, TASK and LAK its effect on the Fermi level is uncertain.", "HSE06": 0.334, "r²SCAN": 0.327, "TASK": 0.36, "LAK": 0.315}], "agreement": {"margin": 0.03, "all methods": {"on_each_member's_sign": {"agree": 4, "disagree": 0}, "on_each_pair's_order": {"agree": 0, "disagree": 0, "too_close_to_tell": 6}}, "r²SCAN against HSE06": {"on_each_member's_sign": {"agree": 4, "disagree": 0}, "on_each_pair's_order": {"agree": 0, "disagree": 0, "too_close_to_tell": 6}, "mean_difference": -0.0065, "mean_absolute_difference_as_percent_of_the_mean_size": 2.0, "mean_absolute_difference_in_changes_between_members_as_percent_of_their_mean_size": null}, "TASK against HSE06": {"on_each_member's_sign": {"agree": 4, "disagree": 0}, "on_each_pair's_order": {"agree": 0, "disagree": 0, "too_close_to_tell": 6}, "mean_difference": 0.0287, "mean_absolute_difference_as_percent_of_the_mean_size": 8.7, "mean_absolute_difference_in_changes_between_members_as_percent_of_their_mean_size": null}, "LAK against HSE06": {"on_each_member's_sign": {"agree": 4, "disagree": 0}, "on_each_pair's_order": {"agree": 0, "disagree": 0, "too_close_to_tell": 6}, "mean_difference": -0.0155, "mean_absolute_difference_as_percent_of_the_mean_size": 4.7, "mean_absolute_difference_in_changes_between_members_as_percent_of_their_mean_size": null}}}, {"quantity": "the holes' optical mass, in free electron masses", "methods_and_checks": ["Plane-wave PAW calculations in VASP 6.6.1 (our patched build) of ordered supercells with the undoped lattice, on r²SCAN's structures (with rVV10 in a layered host), with no spin–orbit coupling. Our own script unfolds their bands onto the host's. The masses missed our check against measured plasma energies: for 10 pairs of host and dopant, HSE06's median error was 32%, and the meta-GGAs' 19 to 34%. In HSE06, Mo in In₂O₃ got no mass, and counts as a miss. P in Ge was within 1%, Sn in In₂O₃ about 10% too light, C in GaAs 45% too heavy, and Nb in SrTiO₃ 65% too light. Two labs' masses for Al in ZnO themselves differ by a factor of 1.8. Between two shapes of cell, for 120 donors and acceptors in r²SCAN, the dopant's effect on the Fermi level differed by a median of 0.006 eV (2% of its depth), and for one in ten by over 0.04 eV (9%). Its effect on the mass differed by under 4% of the mass for nine in ten."], "members": [{"member": "B", "HSE06": 0.324, "r²SCAN": 0.323, "TASK": 0.3, "LAK": 0.341}, {"member": "Al", "HSE06": 0.326, "r²SCAN": 0.327, "TASK": 0.303, "LAK": 0.345}, {"member": "Ga", "HSE06": 0.321, "r²SCAN": 0.32, "TASK": 0.297, "LAK": 0.338}, {"member": "In", "note": "In HSE06, r²SCAN, TASK and LAK its effect on the Fermi level is uncertain.", "HSE06": 0.325, "r²SCAN": 0.325, "TASK": 0.303, "LAK": 0.346}], "agreement": {"margin": 0.02, "all methods": {"on_each_member's_sign": {"agree": 4, "disagree": 0}, "on_each_pair's_order": {"agree": 0, "disagree": 0, "too_close_to_tell": 6}}, "r²SCAN against HSE06": {"on_each_member's_sign": {"agree": 4, "disagree": 0}, "on_each_pair's_order": {"agree": 0, "disagree": 0, "too_close_to_tell": 6}, "mean_difference": -0.00025, "mean_absolute_difference_as_percent_of_the_mean_size": 0.2, "mean_absolute_difference_in_changes_between_members_as_percent_of_their_mean_size": null}, "TASK against HSE06": {"on_each_member's_sign": {"agree": 4, "disagree": 0}, "on_each_pair's_order": {"agree": 0, "disagree": 0, "too_close_to_tell": 6}, "mean_difference": -0.0233, "mean_absolute_difference_as_percent_of_the_mean_size": 7.2, "mean_absolute_difference_in_changes_between_members_as_percent_of_their_mean_size": null}, "LAK against HSE06": {"on_each_member's_sign": {"agree": 4, "disagree": 0}, "on_each_pair's_order": {"agree": 0, "disagree": 0, "too_close_to_tell": 6}, "mean_difference": 0.0185, "mean_absolute_difference_as_percent_of_the_mean_size": 5.7, "mean_absolute_difference_in_changes_between_members_as_percent_of_their_mean_size": null}}}, {"quantity": "the holes' optical mass over that of the undoped host's rigid bands with as many, less one, in %", "methods_and_checks": ["Plane-wave PAW calculations in VASP 6.6.1 (our patched build) of ordered supercells with the undoped lattice, on r²SCAN's structures (with rVV10 in a layered host), with no spin–orbit coupling. Our own script unfolds their bands onto the host's. Between two shapes of cell, for 120 donors and acceptors in r²SCAN, the dopant's effect on the Fermi level differed by a median of 0.006 eV (2% of its depth), and for one in ten by over 0.04 eV (9%). Its effect on the mass differed by under 4% of the mass for nine in ten."], "members": [{"member": "B", "HSE06": 0.0, "r²SCAN": 1.0, "TASK": 1.0, "LAK": 1.0}, {"member": "Al", "HSE06": 1.0, "r²SCAN": 2.0, "TASK": 2.0, "LAK": 2.0}, {"member": "Ga", "HSE06": -1.0, "r²SCAN": 0.0, "TASK": 0.0, "LAK": 0.0}, {"member": "In", "note": "In HSE06, r²SCAN, TASK and LAK its effect on the Fermi level is uncertain.", "HSE06": 0.0, "r²SCAN": 2.0, "TASK": 2.0, "LAK": 3.0}], "agreement": {"margin": 8.0, "all methods": {"on_each_member's_sign": {"agree": 0, "disagree": 0, "too_close_to_tell": 4}, "on_each_pair's_order": {"agree": 0, "disagree": 0, "too_close_to_tell": 6}}, "r²SCAN against HSE06": {"on_each_member's_sign": {"agree": 0, "disagree": 0, "too_close_to_tell": 4}, "on_each_pair's_order": {"agree": 0, "disagree": 0, "too_close_to_tell": 6}, "mean_difference": 1.25, "mean_absolute_difference_as_percent_of_the_mean_size": null, "mean_absolute_difference_in_changes_between_members_as_percent_of_their_mean_size": null}, "TASK against HSE06": {"on_each_member's_sign": {"agree": 0, "disagree": 0, "too_close_to_tell": 4}, "on_each_pair's_order": {"agree": 0, "disagree": 0, "too_close_to_tell": 6}, "mean_difference": 1.25, "mean_absolute_difference_as_percent_of_the_mean_size": null, "mean_absolute_difference_in_changes_between_members_as_percent_of_their_mean_size": null}, "LAK against HSE06": {"on_each_member's_sign": {"agree": 0, "disagree": 0, "too_close_to_tell": 4}, "on_each_pair's_order": {"agree": 0, "disagree": 0, "too_close_to_tell": 6}, "mean_difference": 1.5, "mean_absolute_difference_as_percent_of_the_mean_size": null, "mean_absolute_difference_in_changes_between_members_as_percent_of_their_mean_size": null}}}, {"quantity": "the lattice's mean linear strain over the dopants' density, in Å³", "methods_and_checks": ["r²SCAN in VASP 6.6.1 (our patched build): the stress of an ordered supercell, relaxed at the undoped lattice, over the host's stiffness. Against measured lattices, for 17 dopants in Si, Ge, diamond, GaAs, GaSb and two oxides, the median error in the strain over the dopants' density was 0.25 Å³, or 9%, with every sign right, which passed our check. In those oxides, Nb's in SrTiO₃ was 1% too large, and Sn's in In₂O₃ 37% too small. It has no layered host."], "members": [{"member": "B", "r²SCAN": -6.97}, {"member": "C", "note": "In HSE06, r²SCAN, TASK and LAK other states lie between the host's edges, so the cell's own gap is narrower.", "r²SCAN": -8.73}, {"member": "N", "note": "It lowers its site's symmetry to the point group 3m. Another site or form lies close, and the other methods might prefer it. In HSE06, r²SCAN, TASK and LAK it has a moment. In TASK and LAK a band edge isn't well defined. In HSE06 and r²SCAN other states lie between the host's edges, so the cell's own gap is narrower.", "r²SCAN": -6.08}, {"member": "Al", "r²SCAN": 1.2}, {"member": "P", "note": "In HSE06, r²SCAN, TASK and LAK its effect on the Fermi level is uncertain.", "r²SCAN": -2.25}, {"member": "Ga", "r²SCAN": 0.2}, {"member": "In", "note": "In HSE06, r²SCAN, TASK and LAK its effect on the Fermi level is uncertain.", "r²SCAN": 3.63}, {"member": "Sn", "r²SCAN": 3.6}, {"member": "Sb", "r²SCAN": 2.83}, {"member": "Bi", "r²SCAN": 4.47}]}, {"quantity": "the scattering potential for holes, in eV Å³", "methods_and_checks": ["Plane-wave PAW calculations in VASP 6.6.1 (our patched build) of ordered supercells with the undoped lattice, on r²SCAN's structures (with rVV10 in a layered host), with no spin–orbit coupling. Our own script unfolds their bands onto the host's. The array folds host states near the valence edge onto each other, and the dopant's self-consistent potential mixes them. The scattering potential is the root-mean-square matrix element between those that first become nearly level, about 0.43 eV from the edge and 0.65 Å⁻¹ apart, times the cell's volume. Where a second band is nearly level at the same wavevector, the mean includes the element with it too, which may be zero by symmetry. In the Born approximation the rate of scattering between them goes as its square. It isn't a mobility, and says nothing of scattering between other states. It's left out where the dopant mixes them strongly with further levels. It hasn't been checked against measurements."], "members": [{"member": "B", "HSE06": 11.0, "r²SCAN": 10.0, "TASK": 11.0, "LAK": 11.0}, {"member": "Al", "HSE06": 42.0, "r²SCAN": 42.0, "TASK": 42.0, "LAK": 40.0}, {"member": "Ga", "HSE06": 42.0, "r²SCAN": 41.0, "TASK": 41.0, "LAK": 41.0}], "agreement": {"margin": 10.0, "all methods": {"on_each_member's_sign": {"agree": 2, "disagree": 0, "too_close_to_tell": 1}, "on_each_pair's_order": {"agree": 2, "disagree": 0, "too_close_to_tell": 1}}, "r²SCAN against HSE06": {"on_each_member's_sign": {"agree": 2, "disagree": 0, "too_close_to_tell": 1}, "on_each_pair's_order": {"agree": 2, "disagree": 0, "too_close_to_tell": 1}, "mean_difference": -0.667, "mean_absolute_difference_as_percent_of_the_mean_size": 2.1, "mean_absolute_difference_in_changes_between_members_as_percent_of_their_mean_size": 3.2}, "TASK against HSE06": {"on_each_member's_sign": {"agree": 3, "disagree": 0}, "on_each_pair's_order": {"agree": 2, "disagree": 0, "too_close_to_tell": 1}, "mean_difference": -0.333, "mean_absolute_difference_as_percent_of_the_mean_size": 1.1, "mean_absolute_difference_in_changes_between_members_as_percent_of_their_mean_size": 3.2}, "LAK against HSE06": {"on_each_member's_sign": {"agree": 3, "disagree": 0}, "on_each_pair's_order": {"agree": 2, "disagree": 0, "too_close_to_tell": 1}, "mean_difference": -1.0, "mean_absolute_difference_as_percent_of_the_mean_size": 3.2, "mean_absolute_difference_in_changes_between_members_as_percent_of_their_mean_size": 6.5}}}, {"quantity": "the gap between the cell's own filled and empty bands, at the undoped lattice, in eV", "methods_and_checks": ["Plane-wave PAW calculations in VASP 6.6.1 (our patched build) of ordered supercells with the undoped lattice, on r²SCAN's structures (with rVV10 in a layered host), with no spin–orbit coupling. Our own script unfolds their bands onto the host's. It's over the k-points that were run, and counts the dopant's own bands. It's negative where they overlap, and isn't given where the carriers are clearly free or a band is partly filled."], "members": [{"member": "C", "note": "In HSE06, r²SCAN, TASK and LAK other states lie between the host's edges, so the cell's own gap is narrower.", "HSE06": 0.684, "r²SCAN": 0.307, "TASK": 0.622, "LAK": 0.622}, {"member": "N", "note": "It lowers its site's symmetry to the point group 3m. Another site or form lies close, and the other methods might prefer it. In HSE06, r²SCAN, TASK and LAK it has a moment. In TASK and LAK a band edge isn't well defined. In HSE06 and r²SCAN other states lie between the host's edges, so the cell's own gap is narrower.", "HSE06": 0.173, "r²SCAN": 0.012, "TASK": 0.156, "LAK": 0.152}, {"member": "P", "note": "In HSE06, r²SCAN, TASK and LAK its effect on the Fermi level is uncertain."}, {"member": "In", "note": "In HSE06, r²SCAN, TASK and LAK its effect on the Fermi level is uncertain."}, {"member": "Sn", "HSE06": 1.067, "r²SCAN": 0.74, "TASK": 1.066, "LAK": 1.075}], "agreement": {"margin": 0.01, "all methods": {"on_each_member's_sign": {"agree": 3, "disagree": 0}, "on_each_pair's_order": {"agree": 3, "disagree": 0}}, "r²SCAN against HSE06": {"on_each_member's_sign": {"agree": 3, "disagree": 0}, "on_each_pair's_order": {"agree": 3, "disagree": 0}, "mean_difference": -0.288, "mean_absolute_difference_as_percent_of_the_mean_size": 45.0, "mean_absolute_difference_in_changes_between_members_as_percent_of_their_mean_size": 24.2}, "TASK against HSE06": {"on_each_member's_sign": {"agree": 3, "disagree": 0}, "on_each_pair's_order": {"agree": 3, "disagree": 0}, "mean_difference": -0.0267, "mean_absolute_difference_as_percent_of_the_mean_size": 4.2, "mean_absolute_difference_in_changes_between_members_as_percent_of_their_mean_size": 6.8}, "LAK against HSE06": {"on_each_member's_sign": {"agree": 3, "disagree": 0}, "on_each_pair's_order": {"agree": 3, "disagree": 0}, "mean_difference": -0.025, "mean_absolute_difference_as_percent_of_the_mean_size": 4.7, "mean_absolute_difference_in_changes_between_members_as_percent_of_their_mean_size": 7.8}}}, {"quantity": "the scattering potential for electrons, in eV Å³", "methods_and_checks": ["Plane-wave PAW calculations in VASP 6.6.1 (our patched build) of ordered supercells with the undoped lattice, on r²SCAN's structures (with rVV10 in a layered host), with no spin–orbit coupling. Our own script unfolds their bands onto the host's. The array folds host states near the conduction edge onto each other, and the dopant's self-consistent potential mixes them. The scattering potential is the root-mean-square matrix element between those that first become nearly level, about 0.12 eV from the edge and 1.07 Å⁻¹ apart, times the cell's volume. Where a second band is nearly level at the same wavevector, the mean includes the element with it too, which may be zero by symmetry. In the Born approximation the rate of scattering between them goes as its square. It isn't a mobility, and says nothing of scattering between other states. It's left out where the dopant mixes them strongly with further levels. It hasn't been checked against measurements."], "members": [{"member": "C", "note": "In HSE06, r²SCAN, TASK and LAK other states lie between the host's edges, so the cell's own gap is narrower.", "HSE06": 43.0, "r²SCAN": 45.0, "TASK": 52.0, "LAK": 44.0}, {"member": "Sn", "HSE06": 5.0, "r²SCAN": 5.0, "TASK": 7.0, "LAK": 5.0}, {"member": "Sb", "HSE06": 24.0, "r²SCAN": 20.0, "TASK": 25.0, "LAK": 21.0}, {"member": "Bi", "HSE06": 53.0, "r²SCAN": 46.0}], "agreement": {"margin": 10.0, "all methods": {"on_each_member's_sign": {"agree": 3, "disagree": 0, "too_close_to_tell": 1}, "on_each_pair's_order": {"agree": 5, "disagree": 0, "too_close_to_tell": 1}}, "r²SCAN against HSE06": {"on_each_member's_sign": {"agree": 3, "disagree": 0, "too_close_to_tell": 1}, "on_each_pair's_order": {"agree": 5, "disagree": 0, "too_close_to_tell": 1}, "mean_difference": -2.25, "mean_absolute_difference_as_percent_of_the_mean_size": 10.4, "mean_absolute_difference_in_changes_between_members_as_percent_of_their_mean_size": 19.0}, "TASK against HSE06": {"on_each_member's_sign": {"agree": 2, "disagree": 0, "too_close_to_tell": 1}, "on_each_pair's_order": {"agree": 3, "disagree": 0}, "mean_difference": 4.0, "mean_absolute_difference_as_percent_of_the_mean_size": 16.7, "mean_absolute_difference_in_changes_between_members_as_percent_of_their_mean_size": 21.1}, "LAK against HSE06": {"on_each_member's_sign": {"agree": 2, "disagree": 0, "too_close_to_tell": 1}, "on_each_pair's_order": {"agree": 3, "disagree": 0}, "mean_difference": -0.667, "mean_absolute_difference_as_percent_of_the_mean_size": 5.6, "mean_absolute_difference_in_changes_between_members_as_percent_of_their_mean_size": 10.5}}}, {"quantity": "the Fermi level's depth into the conduction band, in eV", "methods_and_checks": ["Plane-wave PAW calculations in VASP 6.6.1 (our patched build) of ordered supercells with the undoped lattice, on r²SCAN's structures (with rVV10 in a layered host), with no spin–orbit coupling. Our own script unfolds their bands onto the host's. The rise of the absorption edge, or of the Fermi level over the valence edge, missed our check: for 10 donors in oxides and GaN, HSE06's was always above the measured one, by a median of 0.24 eV, or 82%, and the meta-GGAs' by 0.23 to 0.29 eV. It had the right order in 39 of the 41 pairs of one lab's samples that differ by over 0.05 eV. Between two shapes of cell, for 120 donors and acceptors in r²SCAN, the dopant's effect on the Fermi level differed by a median of 0.006 eV (2% of its depth), and for one in ten by over 0.04 eV (9%). Its effect on the mass differed by under 4% of the mass for nine in ten."], "members": [{"member": "P", "note": "In HSE06, r²SCAN, TASK and LAK its effect on the Fermi level is uncertain.", "HSE06": 0.259, "r²SCAN": 0.249, "TASK": 0.252, "LAK": 0.239}, {"member": "Sb", "HSE06": 0.27, "r²SCAN": 0.26, "TASK": 0.264, "LAK": 0.252}, {"member": "Bi", "HSE06": 0.267, "r²SCAN": 0.257, "TASK": 0.26, "LAK": 0.248}], "agreement": {"margin": 0.03, "all methods": {"on_each_member's_sign": {"agree": 3, "disagree": 0}, "on_each_pair's_order": {"agree": 0, "disagree": 0, "too_close_to_tell": 3}}, "r²SCAN against HSE06": {"on_each_member's_sign": {"agree": 3, "disagree": 0}, "on_each_pair's_order": {"agree": 0, "disagree": 0, "too_close_to_tell": 3}, "mean_difference": -0.01, "mean_absolute_difference_as_percent_of_the_mean_size": 3.8, "mean_absolute_difference_in_changes_between_members_as_percent_of_their_mean_size": null}, "TASK against HSE06": {"on_each_member's_sign": {"agree": 3, "disagree": 0}, "on_each_pair's_order": {"agree": 0, "disagree": 0, "too_close_to_tell": 3}, "mean_difference": -0.00667, "mean_absolute_difference_as_percent_of_the_mean_size": 2.5, "mean_absolute_difference_in_changes_between_members_as_percent_of_their_mean_size": null}, "LAK against HSE06": {"on_each_member's_sign": {"agree": 3, "disagree": 0}, "on_each_pair's_order": {"agree": 0, "disagree": 0, "too_close_to_tell": 3}, "mean_difference": -0.019, "mean_absolute_difference_as_percent_of_the_mean_size": 7.2, "mean_absolute_difference_in_changes_between_members_as_percent_of_their_mean_size": null}}}, {"quantity": "the electrons' optical mass, in free electron masses", "methods_and_checks": ["Plane-wave PAW calculations in VASP 6.6.1 (our patched build) of ordered supercells with the undoped lattice, on r²SCAN's structures (with rVV10 in a layered host), with no spin–orbit coupling. Our own script unfolds their bands onto the host's. The masses missed our check against measured plasma energies: for 10 pairs of host and dopant, HSE06's median error was 32%, and the meta-GGAs' 19 to 34%. In HSE06, Mo in In₂O₃ got no mass, and counts as a miss. P in Ge was within 1%, Sn in In₂O₃ about 10% too light, C in GaAs 45% too heavy, and Nb in SrTiO₃ 65% too light. Two labs' masses for Al in ZnO themselves differ by a factor of 1.8. Between two shapes of cell, for 120 donors and acceptors in r²SCAN, the dopant's effect on the Fermi level differed by a median of 0.006 eV (2% of its depth), and for one in ten by over 0.04 eV (9%). Its effect on the mass differed by under 4% of the mass for nine in ten."], "members": [{"member": "P", "note": "In HSE06, r²SCAN, TASK and LAK its effect on the Fermi level is uncertain.", "HSE06": 0.369, "r²SCAN": 0.385, "TASK": 0.369, "LAK": 0.395}, {"member": "Sb", "HSE06": 0.362, "r²SCAN": 0.376, "TASK": 0.36, "LAK": 0.385}, {"member": "Bi", "HSE06": 0.361, "r²SCAN": 0.377, "TASK": 0.363, "LAK": 0.387}], "agreement": {"margin": 0.03, "all methods": {"on_each_member's_sign": {"agree": 3, "disagree": 0}, "on_each_pair's_order": {"agree": 0, "disagree": 0, "too_close_to_tell": 3}}, "r²SCAN against HSE06": {"on_each_member's_sign": {"agree": 3, "disagree": 0}, "on_each_pair's_order": {"agree": 0, "disagree": 0, "too_close_to_tell": 3}, "mean_difference": 0.0153, "mean_absolute_difference_as_percent_of_the_mean_size": 4.2, "mean_absolute_difference_in_changes_between_members_as_percent_of_their_mean_size": null}, "TASK against HSE06": {"on_each_member's_sign": {"agree": 3, "disagree": 0}, "on_each_pair's_order": {"agree": 0, "disagree": 0, "too_close_to_tell": 3}, "mean_difference": 0.0, "mean_absolute_difference_as_percent_of_the_mean_size": 0.4, "mean_absolute_difference_in_changes_between_members_as_percent_of_their_mean_size": null}, "LAK against HSE06": {"on_each_member's_sign": {"agree": 3, "disagree": 0}, "on_each_pair's_order": {"agree": 0, "disagree": 0, "too_close_to_tell": 3}, "mean_difference": 0.025, "mean_absolute_difference_as_percent_of_the_mean_size": 6.9, "mean_absolute_difference_in_changes_between_members_as_percent_of_their_mean_size": null}}}, {"quantity": "the electrons' optical mass over that of the undoped host's rigid bands with as many, less one, in %", "methods_and_checks": ["Plane-wave PAW calculations in VASP 6.6.1 (our patched build) of ordered supercells with the undoped lattice, on r²SCAN's structures (with rVV10 in a layered host), with no spin–orbit coupling. Our own script unfolds their bands onto the host's. Between two shapes of cell, for 120 donors and acceptors in r²SCAN, the dopant's effect on the Fermi level differed by a median of 0.006 eV (2% of its depth), and for one in ten by over 0.04 eV (9%). Its effect on the mass differed by under 4% of the mass for nine in ten."], "members": [{"member": "P", "note": "In HSE06, r²SCAN, TASK and LAK its effect on the Fermi level is uncertain.", "HSE06": 1.0, "r²SCAN": 3.0, "TASK": 3.0, "LAK": 3.0}, {"member": "Sb", "HSE06": -1.0, "r²SCAN": 0.0, "TASK": 0.0, "LAK": 1.0}, {"member": "Bi", "HSE06": -1.0, "r²SCAN": 0.0, "TASK": 1.0, "LAK": 1.0}], "agreement": {"margin": 8.0, "all methods": {"on_each_member's_sign": {"agree": 0, "disagree": 0, "too_close_to_tell": 3}, "on_each_pair's_order": {"agree": 0, "disagree": 0, "too_close_to_tell": 3}}, "r²SCAN against HSE06": {"on_each_member's_sign": {"agree": 0, "disagree": 0, "too_close_to_tell": 3}, "on_each_pair's_order": {"agree": 0, "disagree": 0, "too_close_to_tell": 3}, "mean_difference": 1.33, "mean_absolute_difference_as_percent_of_the_mean_size": null, "mean_absolute_difference_in_changes_between_members_as_percent_of_their_mean_size": null}, "TASK against HSE06": {"on_each_member's_sign": {"agree": 0, "disagree": 0, "too_close_to_tell": 3}, "on_each_pair's_order": {"agree": 0, "disagree": 0, "too_close_to_tell": 3}, "mean_difference": 1.67, "mean_absolute_difference_as_percent_of_the_mean_size": null, "mean_absolute_difference_in_changes_between_members_as_percent_of_their_mean_size": null}, "LAK against HSE06": {"on_each_member's_sign": {"agree": 0, "disagree": 0, "too_close_to_tell": 3}, "on_each_pair's_order": {"agree": 0, "disagree": 0, "too_close_to_tell": 3}, "mean_difference": 2.0, "mean_absolute_difference_as_percent_of_the_mean_size": null, "mean_absolute_difference_in_changes_between_members_as_percent_of_their_mean_size": null}}}]}